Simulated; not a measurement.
{"formula": "Li5Nb6O18", "space_group": "P1", "property": "magnetic ground state among collinear orders", "method": {"name": "r²SCAN", "program": "dft", "known_error": "On insulators without a U in our tests, it told rightly whether a magnet has a net moment or is an antiferromagnet in 124 of 135, missed measured ordered moments by 0.4 μB on average, and gave an order to 9 of 22 that really have none. Its competing phases and elements may have used one too. Put on one zero, their energies agreed within 0.13 meV per atom in nine of ten, but about one magnetic run in fifty ended in another state."}, "notes": ["The moments are spins alone, and a site's is that within a sphere whose radius is about 0.4 of its atom's shortest bond.", "A label such as O20 counts that element's sites, in the structure's order.", "Where the moments lie on non-metals, the gap in r²SCAN can be far narrower than a hybrid functional's."], "caution": "Some of these results are doubtful; see the notes after them.", "values": {"magnetic_order": "ferromagnetic", "kind_of_order_is_decided_in_this_method": false, "net_moment_μB_per_formula_unit": 1.0, "magnetisation_T": 0.036, "site_moments_μB": {"O20": 0.71, "O23": 0.13, "O27": 0.11, "O33": 0.7}, "list_of_orders": [{"order": "parallel spins", "energy_meV_per_magnetic_atom": 0}, {"order": "spins opposed in none of the O20–O33 pairs at 6.01 Å, all at 6.80 Å, none at 6.85 Å and half at 7.36 Å", "energy_meV_per_magnetic_atom": 0.1}, {"order": "spins opposed in none of the O20–O33 pairs at 6.01 Å, none at 6.80 Å, all at 6.85 Å and half at 7.36 Å", "energy_meV_per_magnetic_atom": 0.1}, {"order": "spins opposed in none of the O20–O33 pairs at 6.01 Å, all at 6.80 Å, all at 6.85 Å and none at 7.36 Å", "energy_meV_per_magnetic_atom": 0.1}, {"order": "spins opposed in all of the O20–O33 pairs at 6.01 Å, none at 6.80 Å, none at 6.85 Å and none at 7.36 Å", "energy_meV_per_magnetic_atom": 3.1}]}, "structure": {"cell": {"a": 7.54, "b": 8.903, "c": 11.066, "alpha": 105.77, "beta": 95.29, "gamma": 113.27}, "sites": [["Li", "1a", 0, 0, 0], ["Li", "1a", -0.0083, 0.9805, 0.5012], ["Li", "1a", 0.165, 0.3285, 0.8285], ["Li", "1a", 0.3346, 0.6608, 0.6684], ["Li", "1a", 0.3255, 0.6504, 0.1701], ["Li", "1a", 0.4936, 0.9862, 0.5029], ["Li", "1a", 0.5011, 0.9951, 0.0052], ["Li", "1a", 0.6607, 0.3214, 0.3256], ["Li", "1a", 0.8295, 0.6548, 0.6589], ["Li", "1a", 0.8264, 0.6566, 0.1745], ["Nb", "1a", 0.1073, 0.6465, 0.3871], ["Nb", "1a", 0.1172, 0.6694, 0.8808], ["Nb", "1a", 0.2725, 0.9775, 0.2134], ["Nb", "1a", 0.2851, 0.0013, 0.7208], ["Nb", "1a", 0.4215, 0.3141, 0.528], ["Nb", "1a", 0.4375, 0.3218, 0.0513], ["Nb", "1a", 0.6152, 0.6614, 0.8925], ["Nb", "1a", 0.6078, 0.6534, 0.3817], ["Nb", "1a", 0.7789, 0.9886, 0.7149], ["Nb", "1a", 0.7795, -0.0082, 0.226], ["Nb", "1a", 0.9311, 0.3354, 0.0312], ["Nb", "1a", 0.9383, 0.3232, 0.553], ["O", "1a", 0.005, 0.9058, 0.6738], ["O", "1a", -0.0008, 0.9056, 0.179], ["O", "1a", 0.0049, 0.5292, 0.1779], ["O", "1a", 0.0122, 0.5407, 0.6838], ["O", "1a", 0.2506, 0.4137, 0.5589], ["O", "1a", 0.2454, 0.4043, 0.0537], ["O", "1a", 0.2527, 0.7811, 0.5543], ["O", "1a", 0.2642, 0.7878, 0.0569], ["O", "1a", 0.2937, 0.8602, 0.3245], ["O", "1a", 0.2953, 0.1088, 0.0737], ["O", "1a", 0.2996, 0.1166, 0.5773], ["O", "1a", 0.3019, 0.8648, 0.8262], ["O", "1a", 0.3331, 0.2047, 0.8491], ["O", "1a", 0.3404, 0.5788, 0.8463], ["O", "1a", 0.3368, 0.5845, 0.3411], ["O", "1a", 0.3493, 0.2004, 0.3455], ["O", "1a", 0.5741, 0.0544, 0.7081], ["O", "1a", 0.5866, 0.0747, 0.2206], ["O", "1a", 0.5922, 0.4524, 0.2211], ["O", "1a", 0.6005, 0.4795, 0.7142], ["O", "1a", 0.6263, 0.5233, 0.4875], ["O", "1a", 0.6311, 0.5334, 0.9962], ["O", "1a", 0.6349, 0.771, 0.7397], ["O", "1a", 0.6278, 0.7747, 0.2382], ["O", "1a", 0.6594, 0.2348, 0.0099], ["O", "1a", 0.6651, 0.2415, 0.5184], ["O", "1a", 0.683, 0.8809, 0.0169], ["O", "1a", 0.6826, 0.8685, 0.5123], ["O", "1a", 0.9167, 0.7358, 0.38], ["O", "1a", 0.9242, 0.7488, 0.8915], ["O", "1a", 0.9231, 0.1165, 0.3948], ["O", "1a", 0.9237, 0.1208, 0.8855], ["O", "1a", 0.9444, 0.1736, 0.1359], ["O", "1a", 0.9493, 0.4394, 0.4108], ["O", "1a", 0.9632, 0.1934, 0.6586], ["O", "1a", 0.9752, 0.4499, 0.905]], "relaxed_in": "r²SCAN", "starting_structure": "a calculated one from the Materials Project"}, "ground_state": {"method": "r²SCAN", "program": "dft", "energy_above_hull_meV_per_atom": 54}, "notes_on_the_results": {"notes": ["By their coarse meshes of k-points, the list's energies can be several meV off.", "The magnetic order is undecided, since the lowest states are too close to rank with confidence. One of them has opposed spins and no net moment, and the values are for another.", "This is the lowest state found from 17 collinear starts. The list's distances and energies, per magnetic atom, are from rougher runs with fewer k-points, on the structure relaxed from parallel spins. With the full k-points, and relaxed only where that promised a gain, the best other state lies 0.1 meV per magnetic atom higher. The list leaves out further states, from +0.1 up. The atoms that count as magnetic here are 6% of the O."]}}